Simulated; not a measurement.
{"formula": "Ag3HgVO4", "space_group": "P1", "property": "electric field gradients and quadrupole couplings", "method": {"name": "r²SCAN+U (U = 1 eV on V)", "program": "dft", "known_error": "These runs use the DFT code's usual PAW data, as the ground state did."}, "notes": ["The gradients are for atoms at rest. Vzz is the tensor's principal value of largest size. A coupling is the size of eQVzz/h, for the isotope's tabulated quadrupole moment Q (Stone, IAEA, INDC(NDS)-0833, 2021). A site's number counts its element's sites in the structure's order.", "Spin–orbit coupling is left out, which can move the gradients at and beside Hg. In our tests it moved some heavy elements' by next to nothing, and Bi's in Bi₂Se₃ by over half.", "We haven't compared a gradient at Hg with measurement, so the known error doesn't cover it.", "The remaining notes are on the crystal's structure and ground state.", "r²SCAN+U puts Cu's and Ag's filled d levels too high, so such a compound's gap is typically 0.8 to 1.5 eV too narrow, and can close."], "caution": "Some of these results are doubtful; see the notes after them.", "structure": {"cell": {"a": 4.634, "b": 5.839, "c": 6.038, "alpha": 81.47, "beta": 66.86, "gamma": 67.11}, "sites": [["Ag", "1a", 0, 0, 0], ["Ag", "1a", 0.161, 0.5131, 0.18], ["Ag", "1a", 0.4778, 0.8427, 0.3285], ["Hg", "1a", 0.8116, 0.6594, 0.8713], ["V", "1a", 0.6074, 0.2473, 0.5779], ["O", "1a", 0.3003, 0.4961, 0.5076], ["O", "1a", 0.4878, -0.0085, 0.657], ["O", "1a", 0.6562, 0.3289, 0.8199], ["O", "1a", 0.9783, 0.1727, 0.3329]], "relaxed_in": "r²SCAN+U (U = 1 eV on V)", "starting_structure": "a calculated one from the Materials Project"}, "values": {"sites": {"Ag1": {"Vzz_1e21_V_per_m2": 3.44, "asymmetry": 0.44}, "Ag2": {"Vzz_1e21_V_per_m2": -5.3, "asymmetry": 0.32}, "Ag3": {"Vzz_1e21_V_per_m2": -4.11, "asymmetry": 0.34}, "Hg": {"Vzz_1e21_V_per_m2": -18.4, "asymmetry": 0.21, "Vzz_axis": "at 45° to its shortest bond (to O)", "isotope": "201Hg", "quadrupole_coupling_size_MHz": 172, "highest_NQR_line_MHz": 86.6}, "V": {"Vzz_1e21_V_per_m2": 0.72, "asymmetry": 0.42, "isotope": "51V", "quadrupole_coupling_size_MHz": 0.901, "highest_NQR_line_MHz": 0.19}, "O1": {"Vzz_1e21_V_per_m2": -1.86, "asymmetry": 0.59, "isotope": "17O", "quadrupole_coupling_size_MHz": 1.15, "highest_NQR_line_MHz": 0.325}, "O2": {"Vzz_1e21_V_per_m2": -1.35, "asymmetry": 0.85, "isotope": "17O", "quadrupole_coupling_size_MHz": 0.834, "highest_NQR_line_MHz": 0.226}, "O3": {"Vzz_1e21_V_per_m2": 1.92, "asymmetry": 0.72, "isotope": "17O", "quadrupole_coupling_size_MHz": 1.19, "highest_NQR_line_MHz": 0.329}, "O4": {"Vzz_1e21_V_per_m2": 1.23, "asymmetry": 0.24, "isotope": "17O", "quadrupole_coupling_size_MHz": 0.76, "highest_NQR_line_MHz": 0.225}}}, "ground_state": {"method": "r²SCAN+U", "program": "dft", "energy_above_hull_meV_per_atom": 0, "magnetic_order": "none"}, "notes_on_the_results": {"notes": ["Where the asymmetry is near 1, Vzz's sign and axis say little."]}, "run_times": {"this_property": ["r²SCAN+U single point with electric field gradients (9 atoms, 288 k-points): 2.6 min on 4 vCPUs (Intel Xeon)."]}}